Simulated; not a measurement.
{"formula": "BiCuOSe", "space_group": "P4/nmm", "property": "relaxed structure and ground state", "method": {"name": "r²SCAN0", "program": "dft", "in_general": "The crystal is relaxed with density functional theory in a plane-wave PAW code, using r²SCAN0, a hybrid of r²SCAN with a quarter of exact exchange, with spin. DFT starts from a learned potential's guess (PET-MAD or PET-OMat) where that lies near the starting structure, and from the starting structure too where the guess goes far. A few collinear magnetic orders are tried wherever a moment survives, and the relaxation keeps the starting symmetry unless such an order lowers it. All this is at 0 K, for perfectly ordered crystals, without zero-point energy, spin–orbit coupling, a Hubbard U or long-range dispersion forces. Here r²SCAN relaxes each crystal first and searches its magnetic orders. r²SCAN0 then relaxes it again on a coarser k-mesh, and its energy is corrected to the usual mesh by the change that r²SCAN shows between the two. In HSE06, where we tested it, that leaves an error of about 2 meV per atom in an insulator, and up to 20 in a metal. Where both functionals give a crystal no moments and a gap of over 0.15 eV, and r²SCAN shows that the coarser mesh displaces its structure, that is corrected in the same way.", "caveats": ["Spin–orbit coupling, which is left out, may narrow this gap. In our tests on 266 insulators with bismuth, pooled over methods from PBE and r²SCAN to hybrids and G₀W₀, it took 0.45 eV off the gap in the median, and up to 1.7."]}, "structure": {"origin_choice": 2, "cell": {"a": 3.9, "c": 8.982}, "sites": [["Bi", "2c", 0.25, 0.25, 0.3625], ["Cu", "2a", 0.75, 0.25, 0], ["O", "2b", 0.75, 0.25, 0.5], ["Se", "2c", 0.25, 0.25, 0.8245]], "relaxed_in": "r²SCAN0", "starting_structure": "a calculated one from the Materials Project", "before_relaxation": {"space_group": "P4/nmm", "origin_choice": 2, "cell": {"a": 3.95, "c": 9.068}, "sites": [["Bi", "2c", 0.25, 0.25, 0.3602], ["Cu", "2a", 0.75, 0.25, 0], ["O", "2b", 0.75, 0.25, 0.5], ["Se", "2c", 0.25, 0.25, 0.8272]]}}, "values": {"volume_Å3_per_atom": 17.08, "density_g_per_cm3": 8.93, "formation_energy_eV_per_atom": -0.753, "band_gap_eV": 2.0, "least_direct_gap_eV": 2.15, "magnetic_order": "none"}, "notes_on_the_results": {"notes": ["Relaxed BiCuOSe: space group P4/nmm, 8 atoms in the primitive cell, 17.08 Å³ per atom, 8.93 g/cm³", "Neighbours: Bi has 4 O at 2.31 Å and 4 Se at 3.23 Å. Cu has 4 Se at 2.51 Å and 4 Cu at 2.76 Å [CuSe₄ tetrahedron, angles 102 to 113°]. O has 4 Bi at 2.31 Å. Se has 4 Cu at 2.51 Å and 4 Bi at 3.23 Å. The shortest Bi–Bi distance is 3.70 Å and Bi–Cu 3.80 Å.", "Formation energy: −0.753 eV per atom, from rhombohedral Bi (space group R-3m), fcc Cu (space group Fm-3m), O₂ molecules and trigonal Se (space group P3_121).", "Magnetism: no moments. No lower state with moments came from a search in r²SCAN, or from a start with high spins in r²SCAN0.", "r²SCAN had relaxed the crystal to 17.32 Å³ per atom.", "Band gap (r²SCAN0): 2.00 eV, indirect, from a point near k = (0.19, 0.17, 0.01) to Z. The least direct gap is 2.15 eV, at Z. Spin–orbit coupling, which is left out, may narrow this gap. In our tests on 266 insulators with bismuth, pooled over methods from PBE and r²SCAN to hybrids and G₀W₀, it took 0.45 eV off the gap in the median, and up to 1.7. On this structure r²SCAN's gap is 0.55 eV, and its least direct gap is 0.66 eV. Here k is in the reciprocal axes of the conventional cell."]}, "run_times": {"this_calculation": ["r²SCAN single point, 4 runs (8 atoms): from 6 s (64 k-points) to 12 s (512 k-points) on 4 vCPUs (AMD EPYC), summing to 35 s.", "r²SCAN relaxation, 2 runs (8 atoms): 8 s (128 k-points, 6 steps) and 16 s (256 k-points, 5 steps) on 4 vCPUs (AMD EPYC).", "r²SCAN0 single point, 3 runs (8 atoms): from 10 s (64 k-points) to 27 s (147 k-points) on 16 vCPUs (AMD EPYC), summing to 57 s.", "r²SCAN0 single point, 2 runs (8 atoms, 64 k-points): 37 s (spin-polarised) and 69 s on 16 vCPUs (AMD EPYC).", "PBEsol+U single point (8 atoms, 16 k-points, spin-polarised): 6 s on 4 vCPUs (AMD EPYC).", "r²SCAN0 relaxation (8 atoms, 64 k-points, 6 steps): 36 s on 16 vCPUs (AMD EPYC).", "r²SCAN single point with band energies, 3 runs (8 atoms, 192 k-points): from 7 s (bands at 32 k-points) to 14 s (bands at 102 k-points) on 4 vCPUs (AMD EPYC), summing to 31 s.", "r²SCAN0 single point with band energies (8 atoms, 147 k-points, bands at 6 k-points): 31 s on 16 vCPUs (Intel Xeon).", "Together these used 68 vCPU-minutes."]}}